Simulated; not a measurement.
{"formula": "Mo3Te2Se4", "space_group": "P-6m2", "property": "effective masses", "method": {"name": "r²SCAN+rVV10 without spin–orbit coupling or phonons, as the bare bands' conductivity masses, averaged over each edge's carriers at 300 K", "program": "The DFT code and BoltzTraP2 26.3.1", "known_error": "In our tests against HSE06 with spin–orbit coupling, r²SCAN's mean masses were 8% off for the electrons of 12 semiconductors and 13% off for the holes of nine, which were mostly too light."}, "notes": ["A carrier's mass is the harmonic mean over directions.", "The distance to the next band is the least at one k-point, among the states within 0.1 eV of the edge.", "Spin–orbit coupling on its heavy atoms can change the masses markedly.", "Values are capped at 50 mₑ. A heavier mass is only rough, and the interpolation's noise can make it far too light.", "The remaining notes are on the crystal's structure and ground state.", "Without spin–orbit coupling, a narrow gap in r²SCAN+rVV10 of a compound of Sb, Te, Hg or Tl can be too wide as well as too narrow."], "caution": "Some of these results are doubtful; see the notes after them.", "values": {"electron_mass_mₑ": 0.75, "electron_masses_by_direction_mₑ": {"in the ab plane": 0.5, "along c": "over 50"}, "electron_density_of_states_mass_mₑ": 2.3, "effective_density_of_conduction_states_at_300_K_per_cm3": 9e+19, "conduction_bottom_at": "K", "distance_to_the_next_conduction_band_eV": 0.0, "hole_mass_mₑ": 1.1, "hole_masses_by_direction_mₑ": {"in the ab plane": 0.76, "along c": "over 50"}, "hole_density_of_states_mass_mₑ": 3.2, "effective_density_of_valence_states_at_300_K_per_cm3": 1.4e+20, "valence_top_at": "L", "distance_to_the_next_valence_band_eV": 0.66}, "structure": {"cell": {"a": 3.379, "c": 20.831}, "sites": [["Mo", "1a", 0, 0, 0], ["Mo", "2h", "1/3", "2/3", 0.3294], ["Te", "2h", "1/3", "2/3", 0.0892], ["Se", "2g", 0, 0, 0.251], ["Se", "2g", 0, 0, 0.4078]], "relaxed_in": "r²SCAN+rVV10", "starting_structure": "a calculated one from the Alexandria database"}, "ground_state": {"method": "r²SCAN+rVV10", "program": "dft", "energy_above_hull_meV_per_atom": 37, "magnetic_order": "none"}, "notes_on_the_results": {"notes": ["Electrons, whose edge lies at K: 0.50 mₑ in the ab plane and over 1100 along c, with a harmonic mean of 0.75. Their density-of-states mass, with all bands and valleys, is 2.34 mₑ. Two bands meet at the edge, to within 5 meV.", "Holes, whose edge lies at L: 0.76 mₑ in the ab plane and 13000 along c, with a harmonic mean of 1.14. Their density-of-states mass, with all bands and valleys, is 3.19 mₑ. At the edge's own wavevector, the next band lies 1.00 eV lower. Among the states within 0.1 eV of the edge, that vertical distance falls to about 0.66 eV.", "With spin–orbit coupling the conduction bottom is at H, so the electrons' masses may differ from these.", "With spin–orbit coupling the valence top is at H, so the holes' masses may differ from these."]}, "run_times": {"this_property": ["r²SCAN+rVV10 single point with band energies, 2 runs (9 atoms, 162 k-points): 15 s (bands at 1 k-point) and 23 s (bands at 38 k-points) on 4 vCPUs (AMD EPYC).", "r²SCAN+rVV10 single point with band energies, 4 runs (9 atoms, 162 k-points): from 15 s (bands at 150 k-points) to 28 s (bands at 320 k-points) on 16 vCPUs (AMD EPYC), summing to 85 s.", "BoltzTraP2, band interpolation and Boltzmann transport (9 atoms, 4 bands, 271 irreducible k-points): 3 s on 4 vCPUs (Intel Xeon).", "Together these used 25 vCPU-minutes."]}}